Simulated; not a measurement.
{"formula": "MoO2(HPO4)·H2O", "space_group": "P2_1/m", "property": "effective masses", "method": {"name": "r²SCAN+rVV10 without spin–orbit coupling or phonons, as the bare bands' conductivity masses, averaged over each edge's carriers at 300 K", "program": "The DFT code and BoltzTraP2 26.3.1", "known_error": "We have no test on bands as narrow as its holes', whose masses depend strongly on the functional, and whose real carriers often hop as small polarons, while in our tests the electrons' masses of 12 semiconductors were 8% off HSE06's."}, "notes": ["A carrier's mass is the harmonic mean over directions.", "The distance to the next band is the least at one k-point, among the states within 0.1 eV of the edge.", "Values are capped at 50 mₑ. A heavier mass is only rough, and the interpolation's noise can make it far too light.", "Coordinates of k are in the reciprocal axes of the conventional cell.", "The remaining notes are on the crystal's structure and ground state.", "In a wide-gap oxide of Ti, V, Nb, Ta, Mo or W, the gap in r²SCAN+rVV10 is typically 0 to 15% below the measured edge of absorption, by our tests."], "caution": "Some of these results are doubtful; see the notes after them.", "values": {"electron_mass_mₑ": 2.9, "electron_masses_by_direction_mₑ": {"along b": 1.2, "at 8° from [101]": 9.1, "at 5° from [10−1]": 21}, "electron_density_of_states_mass_mₑ": 7.5, "effective_density_of_conduction_states_at_300_K_per_cm3": 5.2e+20, "conduction_bottom_at": "near k = (0.47, 0.37, −0.51)", "distance_to_the_next_conduction_band_eV": 0.0, "hole_mass_mₑ": 4.7, "hole_masses_by_direction_mₑ": {"along b": 1.7, "normal to the ab plane": 26, "along a": "over 50"}, "hole_density_of_states_mass_mₑ": 10, "effective_density_of_valence_states_at_300_K_per_cm3": 8e+20, "valence_top_at": "near k = (0.24, 0, −0.4)", "distance_to_the_next_valence_band_eV": 0.19}, "structure": {"cell": {"a": 6.652, "b": 6.317, "c": 6.994, "beta": 110.7}, "sites": [["Mo", "2e", 0.2228, 0.25, 0.3351], ["H", "2e", 0.5008, 0.25, 0.8021], ["H", "2e", 0.7542, 0.25, 0.2047], ["H", "2e", 0.8429, 0.25, 0.4445], ["P", "2e", 0.8394, 0.25, 0.8342], ["O", "2e", 0.0421, 0.25, 0.0184], ["O", "2e", 0.2896, 0.25, 0.5952], ["O", "2e", 0.4603, 0.25, 0.2989], ["O", "2e", 0.6458, 0.25, 0.9125], ["O", "2e", 0.8841, 0.25, 0.325], ["O", "4f", 0.1765, 0.5602, 0.3073]], "relaxed_in": "r²SCAN+rVV10", "starting_structure": "a measured one, of the deuterated compound, from the Crystallography Open Database"}, "ground_state": {"method": "r²SCAN+rVV10", "program": "dft", "energy_above_hull_meV_per_atom": 0, "magnetic_order": "none"}, "notes_on_the_results": {"notes": ["Holes, whose edge lies at a point near k = (0.24, 0, −0.4): 1.72 mₑ along b, 25.8 normal to the ab plane and 59 along a, with a harmonic mean of 4.72. Their density-of-states mass, with all bands and valleys, is 10.0 mₑ. At the edge's own wavevector, the next band lies 0.28 eV lower. Among the states within 0.1 eV of the edge, that vertical distance falls to about 0.19 eV.", "HSE06 puts the valence top at zone-boundary point k = (0.5, 0, −0.5), so the holes' masses may differ from these."]}, "run_times": {"this_property": ["r²SCAN+rVV10 single point with band energies, 6 runs (24 atoms, 36 k-points): from 8 s (bands at 63 k-points) to 18 s (bands at 255 k-points) on 16 vCPUs (AMD EPYC), summing to 83 s.", "r²SCAN+rVV10 single point with band energies (24 atoms, 36 k-points, bands at 2 k-points): 10 s on 4 vCPUs (AMD EPYC).", "BoltzTraP2, band interpolation and Boltzmann transport (24 atoms, 9 bands, 767 irreducible k-points): 33 s on 4 vCPUs (AMD EPYC).", "Together these used 25 vCPU-minutes."]}}